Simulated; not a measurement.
{"formula": "Cr2GeO4F2", "space_group": "Pnma", "property": "band gap", "method": {"name": "HSE06, without phonons or spin–orbit coupling", "program": "dft", "known_error": "In our tests on 44 magnetic insulators of 3d metals, HSE06 missed the measured gap, mostly an edge of absorption, by 0.7 eV on average, and was usually too wide."}, "notes": ["HSE06's band edges were sought on its k-mesh, at points where the ground state's bands lie at or near their edges, and where its own levels pointed to a narrower gap. So a place that symmetry doesn't fix is usually taken from those bands, and is only rough.", "Excitations within a partly filled d shell can absorb light far below this gap.", "Coordinates of k are in the reciprocal axes of the conventional cell.", "The remaining notes are on the crystal's structure and ground state.", "r²SCAN+U can choose the wrong magnetic order, or give one to a crystal that really has none."], "structure": {"cell": {"a": 9.257, "b": 8.767, "c": 4.871}, "sites": [["Cr", "8d", 0.1304, 0.0828, 0.0928], ["Ge", "4c", 0.4404, 0.25, 0.9013], ["O", "4c", 0.0265, 0.25, 0.2768], ["O", "4c", 0.2512, 0.25, 0.9467], ["O", "8d", 0.0057, 0.586, 0.2197], ["F", "8d", 0.2467, 0.5667, 0.9086]], "relaxed_in": "r²SCAN+U (U = 1 eV on Cr)", "starting_structure": "a guess, made by putting other elements into another crystal's structure, and relaxing or resizing it with learned potentials"}, "values": {"band_gap_eV": 5.06, "gap_type": "indirect", "valence_top_at": "Γ", "conduction_bottom_at": "near k = (0, 0, 0.39)", "least_direct_gap_eV": 5.12, "least_direct_gap_at": "near k = (0, 0, 0.39)", "sizes_of_the_largest_moments_within_atomic_spheres_μB": {"Cr": 2.41}}, "ground_state": {"method": "r²SCAN+U", "program": "dft", "energy_above_hull_meV_per_atom": 0, "band_gap_eV": 3.45, "magnetic_order": "antiferromagnetic"}, "run_times": {"this_property": ["HSE06 single point with band energies (36 atoms, 16 k-points, bands at 6 k-points, spin-polarised): 88 s on 16 vCPUs (AMD EPYC)."]}}